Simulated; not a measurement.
{"formula": "Ag2BiZnF8", "space_group": "P2/m", "property": "orbital make-up of the electronic states", "method": {"name": "r²SCAN, with Löwdin's projections of the states", "program": "our DFT code", "known_error": "In our tests on 61 crystals, our DFT code and VASP agreed within 0.05 eV on a centre and 1 point on a share nine times in ten, but another choice of orbitals often changes a share by 10 to 60% of itself, and typically moves a centre by 0.1 eV, or by 0.3 for an early metal's d and 0.7 for a metal's p."}, "notes": ["Our DFT code projects the states on free atoms' orbitals, made orthogonal by Löwdin's method, and our own script averages over energy, so counts and shares are approximate.", "A shell's centre is the mean energy of the middle 80% of its filled states, over all its element's atoms, and its marks are the means around their 10% and 90% points. Its count includes its share of the bonds, so a formally empty shell has one too.", "What a shell has below the lowest energy that is counted, as in the 2s bands of N, O and F, is left out, so its count can be short.", "In our tests against measurement (in arXiv:1505.05245 and arXiv:2007.11150), r²SCAN put the d states of Zn and Cd 1.6 to 3.2 eV too high.", "Energies are from the valence-band top, and states are counted down to −12 eV, or −17 for Bi 6s and Zn 3d. A shell may have gaps between its marks, so its centre is a mean and needn't be a level. Weight in a distant band can pull a mark far out, and the centre too.", "The shares of the highest filled and the lowest empty state are means over any states that are degenerate with them. Those within 0.3 eV can differ, since a flatter band nearby can outweigh that state.", "The rest of the states lies in shells that aren't named, such as most elements' outer s, or in no orbital, as between the atoms. Most metals' empty p shells aren't projected on, so their neighbours' counts and shares take in part of that weight.", "These states are calculated without spin–orbit coupling, which would split Bi 6p.", "The remaining notes are on the crystal's structure and ground state.", "r²SCAN can choose the wrong magnetic order, or give one to a crystal that really has none."], "caution": "The crystal's structure or ground state is in some doubt; see the notes after the results.", "structure": {"cell": {"a": 4.47, "b": 7.002, "c": 5.442, "beta": 96.62}, "sites": [["Ag", "2i", 0, 0.2665, 0], ["Bi", "1g", 0.5, 0, 0.5], ["Zn", "1h", 0.5, 0.5, 0.5], ["F", "2m", 0.0495, 0, 0.2465], ["F", "2n", 0.1122, 0.5, 0.275], ["F", "4o", 0.4127, 0.2672, 0.7218]], "relaxed_in": "r²SCAN", "starting_structure": "a calculated one from the Alexandria database"}, "values": {"filled_shells": {"Ag 4d": {"electrons_per_atom": 9.6, "centre_eV": -1.72, "lower_mark_eV": -4.2, "upper_mark_eV": -0.6}, "Bi 6s": {"electrons_per_atom": 1.9, "centre_eV": -8.31, "lower_mark_eV": -10.0, "upper_mark_eV": -1.3}, "Bi 6p": {"electrons_per_atom": 1.0, "centre_eV": -5.01, "lower_mark_eV": -5.8, "upper_mark_eV": -2.8}, "Zn 3d": {"electrons_per_atom": 10.0, "centre_eV": -4.16, "lower_mark_eV": -5.5, "upper_mark_eV": -2.2}, "F 2p": {"electrons_per_atom": 5.7, "centre_eV": -3.79, "lower_mark_eV": -5.5, "upper_mark_eV": -1.6}}, "shares_within_0.3_eV_of_the_valence_band_top_percent": {"Ag 4d": 69, "F 2p": 28, "Zn 3d": 1, "the rest": 2}, "shares_within_0.3_eV_of_the_conduction_band_bottom_percent": {"Ag 4d": 67, "F 2p": 31, "Zn 3d": 1, "the rest": 1}, "shares_of_the_highest_filled_state_percent": {"Ag 4d": 66, "F 2p": 32, "Bi 6s": 1, "the rest": 1}, "shares_of_the_lowest_empty_state_percent": {"Ag 4d": 71, "F 2p": 27, "the rest": 2}, "other_spins_edge_below_the_valence_band_top_eV": 0.43, "other_spins_edge_above_the_conduction_band_bottom_eV": 3.17, "top_and_bottom_have_opposite_spins": false}, "ground_state": {"method": "r²SCAN", "program": "our DFT code", "energy_above_hull_meV_per_atom": 78, "magnetic_order": "ferromagnetic", "kind_of_order_is_decided_in_this_method": false}, "notes_on_the_results": {"notes": ["The remaining notes are on the crystal's structure and ground state.", "The magnetic order is undecided, since the lowest states are too close to rank with confidence.", "The gap depends on the order: in r²SCAN and on the same k-points, another state, with opposed spins and no net moment, has a gap that is 0.10 eV wider.", "Without a U, the gap in r²SCAN of a compound with moments on an open d shell can be several times too narrow."]}, "run_times": {"this_property": ["Our DFT code, r²SCAN single point with density of states (12 atoms, 168 k-points, 1,040-point k-mesh for the density of states, spin-polarised): 50 s on 16 vCPUs (AMD EPYC)."]}}